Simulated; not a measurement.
{"formula": "SrSb2F12", "space_group": "P-1", "property": "refractive index and optical absorption", "method": {"name": "r²SCAN+rVV10 by independent particles, moved to HSE06's gap, without excitons, local fields, phonons or spin–orbit coupling", "program": "dft", "known_error": "In our tests on 54 crystals with direct gaps over 1.2 eV, it missed the refractive index measured below the gap by 3% on average, while Abbe numbers were about a quarter too high, and absorption near the edge was often only half the measured."}, "notes": ["Local fields would lower the index and the absorption most for light polarised perpendicular to its layers. In our tests on four layered semiconductors, that index less the one within the layers was 0.2 to 0.6 too high, so a large birefringence may be half the real one, and a small one many times too small or of the wrong sign. If p, d or f levels of Sb form a band edge, spin–orbit coupling mixes them, which can brighten a weak or forbidden transition, though not one that parity forbids, and can shrink the spread between polarisations.", "The onsets rest on HSE06's gap, which is too narrow in such halides, and leave out excitons, which lower a real edge and so take back part of that error. In our tests on five, that gap lay from 1.5 eV under the measured edge of absorption to 0.3 above it.", "The remaining notes are on the crystal's structure and ground state.", "The gap of a halide in r²SCAN+rVV10 is typically 25 to 35% too narrow, by our tests."], "structure": {"cell": {"a": 4.785, "b": 4.815, "c": 8.762, "alpha": 100.91, "beta": 91.36, "gamma": 97.76}, "sites": [["Sr", "1a", 0, 0, 0], ["Sb", "2i", 0.4114, 0.3062, 0.7246], ["F", "2i", 0.1295, 0.4532, 0.8615], ["F", "2i", 0.1705, 0.9541, 0.717], ["F", "2i", 0.2404, 0.4049, 0.555], ["F", "2i", 0.3041, 0.8594, 0.3833], ["F", "2i", 0.3559, 0.3357, 0.2115], ["F", "2i", 0.4424, 0.7946, 0.0872]], "relaxed_in": "r²SCAN+rVV10", "starting_structure": "a calculated one from the Open Quantum Materials Database"}, "values": {"refractive_index_at_long_wavelengths": 1.49, "electronic_permittivity": 2.22, "refractive_index_at_589_nm": 1.5, "refractive_index_at_589_nm_by_polarisation": {"at 42° from b": 1.49, "at 23° from a": 1.5, "at 28° from c": 1.51}, "birefringence_at_long_wavelengths": 0.017, "birefringence_at_589_nm": 0.018, "abbe_number": 87, "onset_of_direct_absorption_at_1_per_μm_eV": 7.38, "onset_above_band_gap_eV": 0.14, "onset_of_direct_absorption_at_10_per_μm_eV": 7.85, "direct_absorption_at_589_nm_per_μm": 0, "efficiency_of_an_ideal_solar_cell_0.5_μm_thick_by_direct_absorption_percent": 0.0}, "ground_state": {"method": "r²SCAN+rVV10", "program": "dft", "energy_above_hull_meV_per_atom": 0, "magnetic_order": "none"}, "notes_on_the_results": {"notes": ["Every transition is moved up by 1.51 eV, which makes the least direct gap 7.24 eV, as in HSE06. That is also its band gap.", "The transition across r²SCAN+rVV10's least direct gap, at Γ, is weak: its Kane energy 2|p|²/m is 0.47 eV, as a mean over polarisations. The first transition at that point whose mean Kane energy is 1 eV or more lies 0.19 eV higher.", "Some polarisation reaches 1 per μm at 7.27 eV, and at 7.45 eV all of them do, a spread of 0.18 eV. The first polarisation lies nearly perpendicular to the bc plane and the last at 28° from c, 82° apart.", "Up to 14 eV, the mean ε₂, smoothed by 0.1 eV, has peaks of 1.1 at 9.1 eV and 3.0 at 12.0 eV.", "The remaining notes are on the crystal's structure and ground state.", "The crystal's relaxation began in space group P1 with 15 atoms in the primitive cell, and ended within 0.03 Å of the higher symmetry of space group P-1."]}, "run_times": {"this_property": ["HSE06 single point with band energies (15 atoms, 32 k-points, bands at 5 k-points): 45 s on 16 vCPUs (Intel Xeon).", "r²SCAN+rVV10 single point with independent-particle optics (15 atoms, 96 k-points, 114 bands, k·p interpolation between the k-points): 40 s on 16 vCPUs (Intel Xeon).", "r²SCAN+rVV10 single point with independent-particle optics (15 atoms, 96 k-points, 1 k-point for the optics, 36 empty bands): 12 s on 16 vCPUs (AMD EPYC).", "Together these used 26 vCPU-minutes."]}}